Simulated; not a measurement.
{"formula": "Pd2GaAl4", "space_group": "R-3m", "property": "relaxed structure and formation energy", "method": {"name": "r²SCAN", "program": "dft", "known_error": "On alloys and other crystals with few anions or none in our tests, it missed measured formation enthalpies by 0.05 eV per atom and volumes by 1.5% on average. Its competing phases and elements may have used any of our builds. Put on one zero, their energies agreed within 0.13 meV per atom in nine of ten, but about one magnetic run in fifty ended in another state."}, "notes": ["A learned potential took the relaxation's first steps, and DFT finished it. No distortion of lower symmetry was looked for, except any that an order of spins or orbitals brings, so the crystal may be unstable against one.", "The hull is built from a list of measured and predicted phases of these elements, in the same method. Most of those were relaxed by a learned potential and then loosely by DFT, which in a few left the potential's cell as it was.", "In our tests the cohesive energies of 22 transition metals missed by 0.4 eV per atom on average, and a compound carries its elements' errors in proportion.", "The states at the Fermi level are averaged over about 0.1 eV.", "A label such as Al1 counts that element's sites, in the structure's order.", "The formation energy is relative to fcc Pd (ferromagnetic in r²SCAN, unlike the real metal; the moments lower that metal by about 10 meV per Pd atom), α-Ga and fcc Al.", "Our list of phases has no other structure of this formula, so none was compared."], "values": {"formation_energy_eV_per_atom": -0.471, "energy_above_hull_meV_per_atom": 114, "cohesive_energy_eV_per_atom": 4.1, "band_gap_eV": 0.0, "states_at_fermi_level_per_eV_per_atom": 0.34, "unenhanced_sommerfeld_coefficient_mJ_per_K2_per_mol_of_atoms": 0.79, "density_g_per_cm3": 5.28, "volume_Å3_per_atom": 17.55, "magnetic_order": "none", "dimensions_of_bonding": 3, "is_polar": false, "nearest_neighbours_Å": {"Pd–Ga": 2.51, "Pd–Al": 2.54}, "neighbours": {"Pd": "1 Ga at 2.51 Å and 7 Al (3 at 2.54, 3 at 2.55 and 1 at 2.56 Å)", "Ga": "2 Pd at 2.51 Å (180° apart) and 6 Al at 2.81 Å", "Al1": "4 Pd (3 at 2.55 and 1 at 2.56 Å) and 6 Al (3 at 2.82 and 3 at 3.06 Å)", "Al2": "3 Pd at 2.54 Å, 3 Ga at 2.81 Å and 3 Al at 3.06 Å"}, "lowest_mixture_of_other_formulas": [{"formula": "Pd2Al3", "space_group": "P-3m1", "share_of_atoms": 0.571, "formation_energy_eV_per_atom": -0.804, "structure_is_from": "the Materials Project"}, {"formula": "PdGaAl4", "space_group": "I4_1/amd", "share_of_atoms": 0.343, "formation_energy_eV_per_atom": -0.366, "structure_is_from": "Alexandria"}, {"formula": "Ga", "share_of_atoms": 0.086}], "energy_above_that_mixture_meV_per_atom": 114}, "structure": {"cell": {"a": 4.062, "c": 25.793}, "sites": [["Pd", "6c", 0, 0, 0.0975], ["Ga", "3a", 0, 0, 0], ["Al", "6c", 0, 0, 0.1969], ["Al", "6c", 0, 0, 0.3935]], "relaxed_in": "r²SCAN", "before_relaxation": {"source": "a calculated one from the Alexandria database", "space_group": "R-3m", "cell": {"a": 4.106, "c": 25.834}, "sites": [["Pd", "6c", 0, 0, 0.0976], ["Ga", "3a", 0, 0, 0], ["Al", "6c", 0, 0, 0.1971], ["Al", "6c", 0, 0, 0.3939]]}}, "notes_on_the_results": {"notes": ["No moments survive from a start with parallel spins."]}, "run_times": {"relaxation_and_ground_state": ["The learned potential PET-MAD, first guess at the structure, which DFT may not use (7 atoms): 13 s on 4 vCPUs (Intel Xeon).", "r²SCAN single point, 4 runs (7 atoms): from 5 s (338 k-points, light settings) to 8 s (800 k-points) on 4 vCPUs (AMD EPYC), summing to 26 s.", "r²SCAN relaxation (7 atoms, 392 k-points, 6 steps): 14 s on 4 vCPUs (AMD EPYC).", "r²SCAN relaxation (7 atoms, 800 k-points, 5 steps): 7 s on 16 vCPUs (AMD EPYC).", "r²SCAN single point with band energies (7 atoms, 432 k-points, bands at 213 k-points): 11 s on 4 vCPUs (AMD EPYC).", "Together these used 6.1 vCPU-minutes."]}}